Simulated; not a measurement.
{"formula": "TlBa2NbO6", "space_group": "I4/m", "property": "lattice thermal conductivity", "of": {"temperature_K": 600}, "method": {"name": "the phonons' Boltzmann equation by relaxation times, with three-phonon and isotope scattering, and wave-like tunnelling between branches, on forces from r²SCAN", "program": "The DFT code and phono3py 4.13, with our own scripts for the force constants", "known_error": "In our tests near 300 K, some in PBEsol, crystals that were too anharmonic for this method or had imaginary modes came out at 0.3 to 4 times the measured value."}, "notes": ["The crystal is taken as perfectly ordered, and any mixing of its elements on one kind of site, as in a solid solution, would usually lower the conductivity, and greatly if their masses differ widely.", "An element's sites are numbered in the order in which the structure lists them.", "Wavevectors q are in the reciprocal axes of the conventional cell.", "The vibrations are calculated without spin–orbit coupling, which can shift them with such heavy atoms.", "The remaining notes are on the crystal's structure and ground state.", "The gap in r²SCAN is typically 20 to 30% too narrow, by our tests."], "caution": "Some of these results are doubtful; see the notes after them.", "structure": {"cell": {"a": 5.939, "c": 8.48}, "sites": [["Tl", "2a", 0, 0, 0], ["Ba", "4d", 0, 0.5, 0.25], ["Nb", "2b", 0, 0, 0.5], ["O", "4e", 0, 0, 0.2655], ["O", "8h", 0.2343, 0.2963, 0]], "relaxed_in": "r²SCAN", "starting_structure": "a calculated one from the Alexandria database"}, "values": {"conductivity_W_per_m_K": null}, "ground_state": {"method": "r²SCAN", "program": "dft", "energy_above_hull_meV_per_atom": 0, "magnetic_order": "none"}, "notes_on_the_results": {"notes": ["The conductivity isn't settled, since the fitted force constants give imaginary phonons, among them one of 14i cm⁻¹ at q = (1/12, 1/12, 0) (in the Brillouin zone of I4/m), with 64% of its kinetic energy on O (33% on O1 and 31% on O2), 21% on Ba and 10% on Tl, so the crystal may be unstable at 0 K in this method, though the error from the fit or the k-points can be as large in a soft mode.", "With the imaginary modes simply left out, phono3py gives 1.2 W/(m K) at 600 K, as a mean over directions, with principal values from 1.2 to 1.3. That is by relaxation times and tunnelling, and without four-phonon scattering. It may be far off, and counts as no value. In our test in DFT, five real crystals with modes of up to 110i cm⁻¹ came out at 0.3 to 1.9 times their measured conductivities.", "A separate calculation of its harmonic spectrum, by frozen waves, found no imaginary mode at its own wavevectors."]}, "run_times": {"this_property": ["Drawing of randomly displaced supercells: 2 s on 4 vCPUs (AMD EPYC).", "r²SCAN single point, 116 runs: from 7 s (30 atoms, 4 k-points) to 34 s (30 atoms, 18 k-points) on 4 vCPUs (Intel Xeon), summing to 32 min.", "r²SCAN single point, 16 runs (50 atoms): from 7 s to 24 s (both of those: 2×2×2 k-mesh) on 16 vCPUs, summing to 2.7 min.", "r²SCAN DFPT permittivity and Born charges with their ground state (10 atoms, 5×5×5 k-mesh, further k-points of its own for the field's response): 18 s on 16 vCPUs (Intel Xeon).", "phono3py, harmonic phonons, after a fit of force constants to given forces (10 atoms, 810 q-points): 33 s on 16 vCPUs (AMD EPYC).", "phono3py, phonon Boltzmann transport by relaxation times with three-phonon scattering, after a fit of force constants to given forces (10 atoms, 810 q-points): 2.0 min on 16 vCPUs (AMD EPYC).", "Together these used 3.6 vCPU-hours."]}}